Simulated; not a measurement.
{"formula": "Pd5Cu6Zn", "space_group": "Immm", "property": "electric field gradients and quadrupole couplings", "method": {"name": "r²SCAN", "program": "our DFT code", "known_error": "In our tests on 74 crystals, 83 quadrupole couplings of various elements lay typically 10% from the measured ones, and within 25% four times in five, though small ones can be far off."}, "notes": ["The gradients are for atoms at rest. Vzz is the tensor's principal value of largest size. A coupling is the size of eQVzz/h, for the isotope's tabulated quadrupole moment Q (Stone, IAEA, INDC(NDS)-0833, 2021). A site's number counts its element's sites in the structure's order."], "caution": "Some of these results are doubtful; see the notes after them.", "values": {"sites": {"Pd1": {"Vzz_1e21_V_per_m2": 3.75, "asymmetry": 0.0, "isotope": "105Pd", "quadrupole_coupling_size_MHz": 59.9, "highest_NQR_line_MHz": 18.0}, "Pd2": {"Vzz_1e21_V_per_m2": 0.67, "asymmetry": 0.21, "isotope": "105Pd", "quadrupole_coupling_size_MHz": 10.7, "highest_NQR_line_MHz": 3.18}, "Pd3": {"Vzz_1e21_V_per_m2": 3.24, "asymmetry": 0.3, "isotope": "105Pd", "quadrupole_coupling_size_MHz": 51.6, "highest_NQR_line_MHz": 15.2}, "Cu1": {"Vzz_1e21_V_per_m2": 2.26, "asymmetry": 0.04, "Vzz_axis": "along a", "isotope": "63Cu", "quadrupole_coupling_size_MHz": 12.0, "highest_NQR_line_MHz": 6.02}, "Cu2": {"Vzz_1e21_V_per_m2": 1.68, "asymmetry": 0.28, "Vzz_axis": "at 64° to its shortest bond (to Pd)", "isotope": "63Cu", "quadrupole_coupling_size_MHz": 8.92, "highest_NQR_line_MHz": 4.52}, "Zn": {"Vzz_1e21_V_per_m2": 3.85, "asymmetry": 0.27, "isotope": "67Zn", "quadrupole_coupling_size_MHz": 11.4, "highest_NQR_line_MHz": 3.36}}}, "structure": {"cell": {"a": 3.862, "b": 7.059, "c": 11.559}, "sites": [["Pd", "2a", 0, 0, 0], ["Pd", "4i", 0, 0, 0.3436], ["Pd", "4j", 0.5, 0, 0.1708], ["Cu", "4h", 0, 0.2571, 0.5], ["Cu", "8l", 0, 0.2472, 0.1669], ["Zn", "2d", 0.5, 0, 0.5]], "relaxed_in": "r²SCAN", "starting_structure": "a calculated one from the Alexandria database"}, "ground_state": {"method": "r²SCAN", "program": "our DFT code", "energy_above_hull_meV_per_atom": 52, "magnetic_order": "none"}, "notes_on_the_results": {"notes": ["By Löwdin's projections, Cu1's d orbitals hold 9.79 electrons, and dxy + dx²−y² − (dxz + dyz)/2 − dz² is 0.00, with z along the axis of Vzz; Cu2's d orbitals hold 9.79 electrons, and dxy + dx²−y² − (dxz + dyz)/2 − dz² is 0.00, with z along the axis of Vzz. These counts move charge from anions to cations, so they compare only between sites with like neighbours, and to about 0.03 electron. A positive imbalance makes Vzz more positive, but uneven p orbitals, which aren't counted, often outweigh it.", "The gradient at Pd1, Pd2 and Pd3 is what is left of large parts that cancel. In our repeats of gradients over 0.3 × 10²¹ V/m² that passed our other checks, our DFT code's and VASP's sizes differed by over a quarter at 3 of 36 sites of Pd and 12 of 55 of Pt.", "At Pd1, Pd2, Pd3 and Zn, a coarser mesh of k-points may change the gradient by up to a quarter, or by 0.04 × 10²¹ V/m² where it is small."]}, "run_times": {"this_property": ["Our DFT code, r²SCAN single point with electric field gradients (12 atoms, 1,152 k-points): 41 s on 16 vCPUs (Intel Xeon).", "Our DFT code, r²SCAN single point with electric field gradients (12 atoms, 540 k-points): 76 s on 4 vCPUs (Intel Xeon).", "Our DFT code, r²SCAN single point (12 atoms, 540 k-points): 1.9 min on 4 vCPUs (Intel Xeon).", "Together these used 23 vCPU-minutes."]}}